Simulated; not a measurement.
{"formula": "EuMnOTe2", "space_group": "C2/m", "property": "electric field gradients and quadrupole couplings", "method": {"name": "r²SCAN", "program": "dft", "known_error": "In our tests on 74 crystals, none a known magnet or with a U, 83 quadrupole couplings lay typically 10% from the measured ones, but small ones can be far off, and in four salts with nearly degenerate d orbitals Fe's Mössbauer splittings were mostly 1.6 to 3 times too large."}, "notes": ["The gradients are for atoms at rest. Vzz is the tensor's principal value of largest size. A coupling is the size of eQVzz/h, for the isotope's tabulated quadrupole moment Q (Stone, IAEA, INDC(NDS)-0833, 2021). A site's number counts its element's sites in the structure's order.", "Spin–orbit coupling is left out, which can move the gradients at and beside Eu and Te. In our tests it moved some heavy elements' by next to nothing, and Bi's in Bi₂Se₃ by over half.", "The gradients are those of the magnetic state, whose order, uneven filling of the orbitals or slight distortion can give a site a gradient or an asymmetry that the structure's symmetry forbids. Where it makes a site's atoms differ, the largest is given. An NQR line leaves out the hyperfine field of that order, which would split it.", "The remaining notes are on the crystal's structure and ground state.", "r²SCAN puts Eu's filled 4f levels too high, which narrows the gap of a compound of divalent Eu or closes it, and its volume can be 5% too small.", "r²SCAN can give a metal moments that are too large, or that the real one lacks, and can choose the wrong order."], "caution": "Some of these results are doubtful; see the notes after them.", "values": {"sites": {"Eu": {"Vzz_1e21_V_per_m2": null}, "Mn1": {"Vzz_1e21_V_per_m2": 2.74, "asymmetry": 0.39, "Vzz_axis": "towards a neighbouring Te", "isotope": "55Mn", "quadrupole_coupling_size_MHz": 21.9, "highest_NQR_line_MHz": 6.38}, "Mn2": {"Vzz_1e21_V_per_m2": -7.34, "asymmetry": 0.07, "Vzz_axis": "towards a neighbouring O", "isotope": "55Mn", "quadrupole_coupling_size_MHz": 58.6, "highest_NQR_line_MHz": 17.5}, "O": {"Vzz_1e21_V_per_m2": 4.63, "asymmetry": 0.03, "isotope": "17O", "quadrupole_coupling_size_MHz": 2.87, "highest_NQR_line_MHz": 0.859}, "Te1": {"Vzz_1e21_V_per_m2": -23.2, "asymmetry": 0.81}, "Te2": {"Vzz_1e21_V_per_m2": -25.4, "asymmetry": 0.57}}}, "structure": {"cell": {"a": 11.996, "b": 4.043, "c": 9.266, "beta": 91.83}, "sites": [["Eu", "4i", 0.2186, 0, 0.3403], ["Mn", "2a", 0, 0, 0], ["Mn", "2d", 0, 0.5, 0.5], ["O", "4i", 0.3445, 0, 0.5475], ["Te", "4i", 0.0553, 0, 0.707], ["Te", "4i", 0.3543, 0, 0.9569]], "relaxed_in": "r²SCAN", "starting_structure": "a guess, made by putting other elements into another crystal's structure, and relaxing or resizing it with learned potentials"}, "ground_state": {"method": "r²SCAN", "program": "dft", "energy_above_hull_meV_per_atom": 11, "magnetic_order": "ferromagnetic"}, "notes_on_the_results": {"notes": ["In 10²¹ V/m², Vzz comes out as +11.5 (asymmetry 0.73) at Eu. That isn't given as a value, since the f shell isn't half full, and this calculation can't be relied on for which of its orbitals are filled.", "By Löwdin's projections, Mn1's d orbitals hold 5.51 electrons, and dxy + dx²−y² − (dxz + dyz)/2 − dz² is +0.07, with z along the axis of Vzz; Mn2's d orbitals hold 5.29 electrons, and dxy + dx²−y² − (dxz + dyz)/2 − dz² is +0.22, with z along the axis of Vzz. These counts move charge from anions to cations, so they compare only between sites with like neighbours, and to about 0.03 electron. A positive imbalance makes Vzz more positive, but uneven p orbitals, which aren't counted, often outweigh it.", "At O, Te1 and Te2, a coarser mesh of k-points may change the gradient by up to a quarter, or by 0.04 × 10²¹ V/m² where it is small.", "Where the asymmetry is near 1, Vzz's sign and axis say little.", "The remaining notes are on the crystal's structure and ground state.", "Spin–orbit coupling takes the ground state's density of states at the Fermi level from 0.87 to 1.09 per eV per atom. So large a change may come from a sharp peak, and is then unreliable."]}, "run_times": {"this_property": ["r²SCAN single point with electric field gradients, 2 runs (10 atoms, spin-polarised): 4.4 min (864 k-points) and 8.9 min (1,764 k-points) on 16 vCPUs (Intel Xeon).", "r²SCAN single point (10 atoms, 432 k-points, spin-polarised): 2.6 min on 16 vCPUs (Intel Xeon).", "Together these used 4.2 vCPU-hours."]}}